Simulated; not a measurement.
{"property": "adsorption energy", "adsorbate": "CO", "adsorbate_name": "carbon monoxide", "adsorbate_formula": "CO", "surface": "a free sheet of graphene", "series": ["Adsorption of light diatomic gases on a free sheet of graphene, changing the molecule", "Adsorption of CO on layered materials, changing the material"], "definition": "The energy of the slab with one adsorbate, less those of the relaxed clean slab and the free adsorbate, so that a negative one means binding. It has no zero-point, thermal or spin–orbit term.", "method": "Plane-wave PAW DFT, with a dipole correction and Gaussian smearing of 0.2 eV, extrapolated to none. r²SCAN+rVV10 relaxed the slabs at a cutoff of 570 eV with a shifted 3×3 mesh. rev-vdW-DF2 and RPBE-D3 are self-consistent single points on those structures, at 510 eV. D3 is the dftd3 library's, with zero damping for RPBE. The free adsorbate is in a box, at Γ with 0.01 eV of smearing. The DFT code's cutoffs are the middle of a smooth edge, and its single points have its search for lower electronic states. The slab's runs have no spin.", "slab": "The sheet has the bulk crystal's lattice, and one atom is held so that it can't drift. Its cell has 50 C, and one adsorbate on one side, which is 0.77 per nm².", "search": "The learned potential PET-MAD with D3 and another learned potential proposed poses from 208 starts and 24 further moves. DFT took a few steps in 10 trials, and went on to relax 4. The search was for the whole molecule, and didn't look for its reactions, whose products may lie much lower. Starts were put in contact, so a barrier may lie between the gas and a structure here.", "known_errors": "Against 9 measured energies of hydrocarbons, N₂ and CO on graphite or graphene, r²SCAN+rVV10 passed our check. It missed them by 0.01 eV on average (3% of their mean), and changes between like cases by 0.02 eV (7%). The other methods' errors in the energies were 6% in rev-vdW-DF2 and 6% in RPBE-D3. In 76 adsorptions of molecules on silicon and, less often, its oxide and nitride, mostly weak ones, the mean differences from our values corrected to CCSD(T) were 8% (0.05 eV) for r²SCAN+rVV10, 10% for rev-vdW-DF2, 12% for ωB97M-V, 15% for RPBE-D3 and 17% for HSE06-D3. In 70 random cases, two searches that were at least as thorough as this one differed by over 0.05 eV in five (by up to 1.2 eV, or about 50%), and in a sixth only one of them found a minimum with the molecule whole. So a lower structure is missed in a few per cent or more. In 25 cases, 1.3 to 2 times the area moved the energy by 0.02 eV on average (1%), and 0.19 at most. In 27 cases on nine crystalline faces, a slab half as thick again moved it by 0.01 eV on average (1%) and 0.08 at most, but on rutile TiO₂(110) the thickness moved it by up to 0.3 eV (12%).", "adsorption_energy_eV": {"r²SCAN+rVV10": -0.13, "rev-vdW-DF2": -0.12, "RPBE-D3": -0.13}, "agreement": "The 3 functionals agree on the sign. They span 0.01 eV, or 8% of r²SCAN+rVV10's value.", "in_r²SCAN+rVV10": {"geometry": {"about": "A bond here is a distance within 0.4 Å of the sum of two covalent radii, or 0.3 Å with H.", "binding": "No atom of it is within bonding distance of the surface, and it has no ordinary hydrogen bond.", "pair_that_comes_nearest_to_a_bond_ang": {"adsorbate C to surface C": 3.25}, "height_of_its_lowest_C_over_the_outermost_C_ang": 3.15, "its_most_changed_bonds_free_and_adsorbed_ang": {"C–O": [[1.126, 1.127]]}, "largest_move_in_the_slab_but_for_H_ang": {"C": 0.01}, "shortest_distance_to_its_periodic_images_ang": 11.15}, "parts_of_the_energy_eV": {"straining_the_slab": 0.0, "straining_the_adsorbate": 0.0, "joining_the_two_in_those_shapes": -0.13}, "rVV10's_term_within_the_whole_eV": -0.08, "bader_charges_e": {"net_on_the_adsorbate's_atoms": -0.01}, "dipole_of_the_free_adsorbate_debye": 0.18, "work_function_clean_and_covered_eV": [4.27, 4.29], "vibrations": {"about": "Harmonic and unscaled. The slab is fixed. Modes against the surface are rough, and those under 100 cm⁻¹ aren't listed.", "free_per_cm": [2196], "adsorbed_per_cm": [2183, 102], "change_of_zero_point_energy_on_adsorption_eV": 0.01}, "structure": {"about": "In Å, from the slab's nearest atom, with z along the outward normal.", "cell_ang": [[12.274, 0.0, 0.0], [-6.137, 10.629, 0.0], [0.0, 0.0, 17.0]], "adsorbate": ["C 0.72 0.11 3.17", "O 1.29 -0.87 3.21"], "nearest_atoms_of_the_slab": ["C 0.00 0.00 0.00", "C 1.23 0.71 0.00", "C 1.23 -2.13 0.00", "C 2.46 -1.42 0.00", "C 0.00 -1.42 0.00", "C 2.46 0.00 0.00", "C -1.23 0.71 0.01", "C 1.23 2.13 0.01", "C 1.23 -3.54 0.01", "C 3.68 -2.13 0.01"]}}, "orbital_levels_from_the_vacuum_eV": {"about": "An empty level within 1.2 eV of the vacuum is left out.", "r²SCAN+rVV10": {"free_adsorbate": {"highest_filled": -9.43, "lowest_empty": -1.61}}}, "runs_below": "They are those on the slab with its adsorbate, and any that ran out of memory. The references' had like inputs, and are left out with their warnings. The first steps were stopped after six on purpose, which the DFT code can call a failure.", "run_times": ["relaxations with a learned potential, and not DFT (52 atoms): 16 s on one shared H100.", "search for poses with the learned potential PET-MAD-S 1.6.0 and D3 (52 atoms): 521 s on 16 vCPUs (AMD EPYC).", "r²SCAN+rVV10 first steps from several poses in the DFT code, 3 runs (52 atoms): 159 to 459 s each on 8 vCPUs (AMD EPYC, Intel Xeon).", "r²SCAN+rVV10 relaxation, 3 runs (52 atoms): 23 to 267 s each on 8 vCPUs (AMD EPYC).", "r²SCAN+rVV10 forces at displaced structures, for vibrations, in the DFT code (52 atoms): 503 s on 8 vCPUs (AMD EPYC).", "r²SCAN+rVV10 single point, 2 runs (52 atoms): 51 to 89 s each on 8 vCPUs (AMD EPYC).", "rev-vdW-DF2 and RPBE single points (52 atoms): 39 s on 8 vCPUs (AMD EPYC)."]}